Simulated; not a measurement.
{"formula": "Sr2Zn3Ga", "space_group": "Cm", "property": "electric field gradients and quadrupole couplings", "method": {"name": "r²SCAN", "program": "dft", "known_error": "In our tests on 74 crystals, 83 quadrupole couplings of various elements lay typically 10% from the measured ones, and within 25% four times in five, though small ones can be far off."}, "notes": ["The gradients are for atoms at rest. Vzz is the tensor's principal value of largest size. A coupling is the size of eQVzz/h, for the isotope's tabulated quadrupole moment Q (Stone, IAEA, INDC(NDS)-0833, 2021). A site's number counts its element's sites in the structure's order."], "structure": {"cell": {"a": 11.004, "b": 4.623, "c": 7.78, "beta": 134.29}, "sites": [["Sr", "2a", 0, 0, 0], ["Sr", "2a", 0.0883, 0, 0.5959], ["Zn", "2a", 0.3736, 0, 0.56], ["Zn", "2a", 0.7028, 0, 0.4072], ["Zn", "2a", 0.7144, 0, 0.0203], ["Ga", "2a", 0.3801, 0, 0.1949]], "relaxed_in": "r²SCAN", "starting_structure": "a calculated one from the Alexandria database"}, "values": {"sites": {"Sr1": {"Vzz_1e21_V_per_m2": 2.39, "asymmetry": 0.74, "isotope": "87Sr", "quadrupole_coupling_size_MHz": 17.6, "highest_NQR_line_MHz": 2.8}, "Sr2": {"Vzz_1e21_V_per_m2": 3.45, "asymmetry": 0.07, "isotope": "87Sr", "quadrupole_coupling_size_MHz": 25.4, "highest_NQR_line_MHz": 4.24}, "Zn1": {"Vzz_1e21_V_per_m2": 1.03, "asymmetry": 0.41, "isotope": "67Zn", "quadrupole_coupling_size_MHz": 3.03, "highest_NQR_line_MHz": 0.881}, "Zn2": {"Vzz_1e21_V_per_m2": 5.37, "asymmetry": 0.26, "isotope": "67Zn", "quadrupole_coupling_size_MHz": 15.8, "highest_NQR_line_MHz": 4.69}, "Zn3": {"Vzz_1e21_V_per_m2": 6.46, "asymmetry": 0.48, "isotope": "67Zn", "quadrupole_coupling_size_MHz": 19.1, "highest_NQR_line_MHz": 5.5}, "Ga": {"Vzz_1e21_V_per_m2": 2.8, "asymmetry": 0.43, "Vzz_axis": "at 84° to its shortest bond (to Zn)", "isotope": "69Ga", "quadrupole_coupling_size_MHz": 11.6, "highest_NQR_line_MHz": 5.97}}}, "ground_state": {"method": "r²SCAN", "program": "dft", "energy_above_hull_meV_per_atom": 0, "magnetic_order": "none"}, "notes_on_the_results": {"notes": ["By Löwdin's projections, Ga's p orbital along the axis of Vzz holds 1.01 electrons, and the two across it 1.02 each on average. These counts move charge from anions to cations, so they compare only between sites with like neighbours, and to about 0.03 electron. In our tests an imbalance of under 0.2 electron followed the gradient poorly.", "At Sr1, Sr2, Zn1, Zn2 and Zn3, a coarser mesh of k-points may change the gradient by up to a quarter, or by 0.04 × 10²¹ V/m² where it is small."]}, "run_times": {"this_property": ["r²SCAN single point with electric field gradients, 2 runs (6 atoms): 18 s (1,296 k-points) and 46 s (2,916 k-points) on 16 vCPUs (AMD EPYC).", "r²SCAN single point (6 atoms, 672 k-points): 57 s on 4 vCPUs (AMD EPYC).", "Together these used 21 vCPU-minutes."]}}